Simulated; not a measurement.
{"formula": "Ag4AuGa4", "space_group": "I4/mmm", "property": "relaxed structure and formation energy", "method": {"name": "r²SCAN", "program": "dft", "known_error": "On alloys and other crystals with few anions or none in our tests, it missed measured formation enthalpies by 0.05 eV per atom and volumes by 1.5% on average. Its competing phases and elements may have used any of our builds. Put on one zero, their energies agreed within 0.13 meV per atom in nine of ten, but about one magnetic run in fifty ended in another state."}, "notes": ["A learned potential took the relaxation's first steps, and DFT finished it. No distortion of lower symmetry was looked for, except any that an order of spins or orbitals brings, so the crystal may be unstable against one.", "The values with spin–orbit coupling rest on a further run, with no atom moved. All the others leave it out.", "The hull is built from a list of measured and predicted phases of these elements, in the same method. Most of those were relaxed by a learned potential and then loosely by DFT, which in a few left the potential's cell as it was.", "In our tests the cohesive energies of 22 transition metals missed by 0.4 eV per atom on average, and a compound carries its elements' errors in proportion.", "The states at the Fermi level are averaged over about 0.1 eV.", "The formation energy is relative to fcc Ag, fcc Au and α-Ga.", "Our list of phases has no other structure of this formula, so none was compared."], "structure": {"cell": {"a": 8.687, "c": 4.066}, "sites": [["Ag", "8h", 0.3314, 0.3314, 0], ["Au", "2a", 0, 0, 0], ["Ga", "8i", 0.3332, 0, 0]], "relaxed_in": "r²SCAN", "before_relaxation": {"source": "a calculated one from the Alexandria database", "space_group": "I4/mmm", "cell": {"a": 8.513, "c": 4.417}, "sites": [["Ag", "8h", 0.3298, 0.3298, 0], ["Au", "2a", 0, 0, 0], ["Ga", "8i", 0.3316, 0, 0]]}}, "values": {"formation_energy_eV_per_atom": 0.022, "energy_above_hull_meV_per_atom": 106, "cohesive_energy_eV_per_atom": 2.9, "band_gap_eV": 0.0, "states_at_fermi_level_per_eV_per_atom": 0.31, "unenhanced_sommerfeld_coefficient_mJ_per_K2_per_mol_of_atoms": 0.73, "density_g_per_cm3": 9.82, "volume_Å3_per_atom": 17.05, "magnetic_order": "none", "formation_energy_with_spin_orbit_eV_per_atom": 0.023, "band_gap_with_spin_orbit_eV": 0.0, "states_at_fermi_level_with_spin_orbit_per_eV_per_atom": 0.31, "dimensions_of_bonding": 3, "is_polar": false, "nearest_neighbours_Å": {"Ag–Ag": 2.85, "Ag–Ga": 2.88, "Au–Ga": 2.89}, "neighbours": {"Ag": "4 Ag (2 at 2.85 and 2 at 2.93 Å), 6 Ga at 2.88 Å and 2 Au at 2.90 Å [cuboctahedron]", "Au": "4 Ga at 2.89 Å and 8 Ag at 2.90 Å [cuboctahedron]", "Ga": "6 Ag at 2.88 Å, 5 Ga (4 at 2.89 and 1 at 2.90 Å) and 1 Au at 2.89 Å [cuboctahedron]"}, "lowest_mixture_of_other_formulas": [{"formula": "Ag3Ga", "space_group": "R3", "share_of_atoms": 0.593, "formation_energy_eV_per_atom": -0.014, "structure_is_by_analogy": true}, {"formula": "AuGa2", "space_group": "Fm-3m", "share_of_atoms": 0.333, "formation_energy_eV_per_atom": -0.225, "structure_is_from": "the Materials Project"}, {"formula": "Ga", "share_of_atoms": 0.074}], "energy_above_that_mixture_meV_per_atom": 106}, "notes_on_the_results": {"notes": ["No lower state came from starting with parallel spins."]}, "run_times": {"relaxation_and_ground_state": ["The learned potential PET-MAD, first guess at the structure, which DFT may not use (9 atoms): 7 s on 4 vCPUs (AMD EPYC).", "r²SCAN single point, 5 runs (9 atoms): from 6 s (192 k-points, light settings) to 22 s (648 k-points) on 4 vCPUs (Intel Xeon), summing to 64 s.", "r²SCAN relaxation (9 atoms, 320 k-points, 6 steps): 12 s on 16 vCPUs (Intel Xeon).", "r²SCAN single point with band energies (9 atoms, 320 k-points, bands at 150 k-points): 6 s on 16 vCPUs (AMD EPYC).", "r²SCAN single point with density of states (9 atoms, 192 k-points, 1,536-point k-mesh for the density of states): 21 s on 4 vCPUs (Intel Xeon).", "r²SCAN+SOC single point with density of states (9 atoms, 192 k-points, 1,536-point k-mesh for the density of states): 31 s on 16 vCPUs (Intel Xeon).", "Together these used 19 vCPU-minutes."]}}